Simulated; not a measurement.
{"formula": "Rh3InSnS2", "space_group": "R-3m", "property": "relaxed structure and formation energy", "method": {"name": "r²SCAN", "program": "dft", "known_error": "On compounds other than oxides and halides in our tests, it missed measured formation enthalpies by 0.06 eV per atom and volumes by 1.6% on average. Its competing phases and elements may have used any of our builds. Put on one zero, their energies agreed within 0.13 meV per atom in nine of ten, but about one magnetic run in fifty ended in another state."}, "notes": ["A learned potential took the relaxation's first steps, and DFT finished it. No distortion of lower symmetry was looked for, except any that an order of spins or orbitals brings, so the crystal may be unstable against one.", "The values with spin–orbit coupling rest on a further run, with no atom moved. All the others leave it out.", "The hull is built from a list of measured and predicted phases of these elements, in the same method. Most of those were relaxed by a learned potential and then loosely by DFT, which in a few left the potential's cell as it was.", "In our tests the cohesive energies of 22 transition metals missed by 0.4 eV per atom on average, and a compound carries its elements' errors in proportion.", "The states at the Fermi level are averaged over about 0.1 eV."], "structure": {"cell": {"a": 5.69, "c": 13.319}, "sites": [["Rh", "9d", 0.5, 0, 0.5], ["In", "3b", 0, 0, 0.5], ["Sn", "3a", 0, 0, 0], ["S", "6c", 0, 0, 0.2857]], "relaxed_in": "r²SCAN", "before_relaxation": {"source": "a calculated one, made by putting other elements into a structure from the Materials Project or the Crystallography Open Database and relaxing it with the learned potential PET-OMat", "space_group": "R-3m", "cell": {"a": 5.698, "c": 13.507}, "sites": [["Rh", "9d", 0.5, 0, 0.5], ["In", "3b", 0, 0, 0.5], ["Sn", "3a", 0, 0, 0], ["S", "6c", 0, 0, 0.2862]]}}, "values": {"formation_energy_eV_per_atom": -0.612, "energy_above_hull_meV_per_atom": 16, "cohesive_energy_eV_per_atom": 4.6, "band_gap_eV": 0.0, "states_at_fermi_level_per_eV_per_atom": 0.18, "unenhanced_sommerfeld_coefficient_mJ_per_K2_per_mol_of_atoms": 0.42, "density_g_per_cm3": 8.09, "volume_Å3_per_atom": 17.78, "magnetic_order": "none", "formation_energy_with_spin_orbit_eV_per_atom": -0.608, "band_gap_with_spin_orbit_eV": 0.0, "states_at_fermi_level_with_spin_orbit_per_eV_per_atom": 0.18, "dimensions_of_bonding": 3, "is_polar": false, "nearest_neighbours_Å": {"Rh–S": 2.28, "Rh–Sn": 2.76, "Rh–In": 2.85}, "neighbours": {"Rh": "2 S at 2.28 Å (180° apart), 2 Sn at 2.76 Å, 4 Rh at 2.85 Å and 2 In at 2.85 Å", "In": "6 Rh at 2.85 Å and 2 S at 2.85 Å", "Sn": "6 Rh at 2.76 Å", "S": "3 Rh at 2.28 Å and 1 In at 2.85 Å"}, "shortest_distances_of_other_pairs_Å": {"In–Sn": 3.96}, "lowest_mixture_of_other_formulas": [{"formula": "Rh3In2S2", "space_group": "R-3m", "share_of_atoms": 0.5, "formation_energy_eV_per_atom": -0.621, "structure_is_from": "the Materials Project"}, {"formula": "RhSn", "space_group": "Pnma", "share_of_atoms": 0.191, "formation_energy_eV_per_atom": -0.488, "structure_is_by_analogy": true}, {"formula": "Rh3S4", "space_group": "C2/m", "share_of_atoms": 0.167, "formation_energy_eV_per_atom": -0.619, "structure_is_from": "the Materials Project"}, {"formula": "RhSnS", "space_group": "P2_1/c", "share_of_atoms": 0.143, "formation_energy_eV_per_atom": -0.608, "structure_is_from": "Alexandria"}], "energy_above_that_mixture_meV_per_atom": -18}, "notes_on_the_results": {"notes": ["The formation energy is relative to fcc Rh, tetragonal In, grey Sn and orthorhombic S₈.", "The crystal lies 16 meV per atom above another structure of this formula, one from OQMD in space group R-3m too but with its atoms arranged differently. That structure has a formation energy of −0.628 eV per atom and 17.8 Å³ per atom, and is listed with 7 atoms in its primitive cell. On its own mesh of k-points, that structure's gap is 0.4 eV in r²SCAN (a full calculation, which looks between those k-points, may find it up to 1 eV narrower, or closed).", "The RhSn in the mixture lies 27 meV per atom below a measured form, which is in space group P2_13 (COD 1538742).", "No lower state came from starting with parallel spins.", "Its electrons could fill whole bands, but these overlap the next by at least 0.91 eV."]}, "run_times": {"relaxation_and_ground_state": ["r²SCAN single point, 5 runs (7 atoms): from 7 s (7×7×7 k-mesh, light settings) to 18 s (9×9×9 k-mesh) on 4 vCPUs (AMD EPYC), summing to 61 s.", "r²SCAN relaxation (7 atoms, 7×7×7 k-mesh, 4 steps): 14 s on 4 vCPUs (AMD EPYC).", "r²SCAN single point with band energies (7 atoms, 7×7×7 k-mesh, bands at 189 k-points): 20 s on 4 vCPUs (AMD EPYC).", "r²SCAN single point with density of states (7 atoms, 175 k-points, 1,400-point k-mesh for the density of states): 15 s on 4 vCPUs (AMD EPYC).", "r²SCAN+SOC single point with density of states (7 atoms, 175 k-points, 1,400-point k-mesh for the density of states): 29 s on 16 vCPUs (AMD EPYC).", "Together these used 15 vCPU-minutes."]}}